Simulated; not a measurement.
{"formula": "Sc3RhSi3", "space_group": "Pnma", "property": "band gap", "method": {"name": "HSE06, without phonons or spin–orbit coupling", "program": "dft", "known_error": "In our tests HSE06 closed several narrow gaps, of up to 0.3 eV, and an optical one of 0.75 eV. A zero can also be false where the real crystal has a lower symmetry."}, "caution": "The crystal's structure or ground state is in some doubt; see the notes after the results.", "values": {"band_gap_eV": 0.0}, "structure": {"cell": {"a": 11.679, "b": 4.016, "c": 10.194}, "sites": [["Sc", "4c", 0.0206, 0.25, 0.1227], ["Sc", "4c", 0.1017, 0.25, 0.42], ["Sc", "4c", 0.2996, 0.25, 0.1581], ["Rh", "4c", 0.1784, 0.25, 0.8887], ["Si", "4c", 0.0446, 0.25, 0.6946], ["Si", "4c", 0.3228, 0.25, 0.5138], ["Si", "4c", 0.3419, 0.25, 0.7494]], "relaxed_in": "r²SCAN", "starting_structure": "a calculated one from the Materials Project"}, "ground_state": {"method": "r²SCAN", "program": "dft", "energy_above_hull_meV_per_atom": 0, "band_gap_eV": 0.0, "magnetic_order": "ferromagnetic", "kind_of_order_is_decided_in_this_method": false}, "notes_on_the_results": {"notes": ["Neither spin has a gap at the Fermi level in HSE06.", "The remaining notes are on the crystal's structure and ground state.", "Learned potentials relaxed some other structures of this formula and put them higher, and DFT didn't calculate them, so one may still be lower.", "The magnetic order is undecided, since the lowest states are too close to rank with confidence. DFT often gives a metal weak moments that the real one lacks, so this one's may not be real."]}, "run_times": {"this_property": ["HSE06 single point with band energies (28 atoms, 63 k-points, bands at 15 k-points, spin-polarised): 29 min on 32 vCPUs (AMD EPYC)."]}}